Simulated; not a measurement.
{"material": "amorphous Tb₀.₇La₀.₃O₁.₅ on GaN", "family": "amorphous insulators on GaN and silicon carbide", "design": {"channel": "GaN", "host": "Tb", "guest": "La", "share": 0.3, "nitrogen": 0}, "what": "one cell of amorphous Tb₀.₇La₀.₃O₁.₅", "formula": "La12Tb28O60", "method": "Quenched from the melt with the learned potential PET-MAD, which also gave the vibrations, and relaxed with its cell in r²SCAN (our DFT code). The gap with vibrations is from one snapshot, so its difference from the gap at rest is noisy. A gap is at Γ. It passes over one filled level for every 20 anions, and up to as many empty ones that are spread over fewer than ten atoms. The optical permittivity is from r²SCAN in VASP.", "check_against_measurements": {"summary": "Barriers for holes were compared with 18 photoemission values from three groups, mostly of simple oxides on GaN. A change of insulator within one group's values was 0.63 eV off, against 1.03 eV for predicting no change, but among the metal oxides alone it was hardly better than predicting no change. Barriers for electrons failed the same check (1.6 eV off, no better than no change), and oxynitrides, the interface's own dipole and the other properties are unchecked.", "properties": {"barrier for holes": {"bar": "missed, with an error in a change of 0.63 eV, where 0.5 was allowed and predicting no change gives 1.03", "least_change_taken_as_resolved": "0.65 eV"}}, "failed": {"barrier for electrons": "an error in a change of 1.63 eV, against a bar of 0.50 and 1.60 for predicting no change"}}, "known_limit": "Against 12 measured cases on GaN and SiC, ten of this method's conduction edges were within about 0.8 eV, as often high as low. MgO's was about 3 eV too low, and that of an oxide of Al and Ti 1.5 eV too high. So a change in the barrier for electrons between insulators was no better than predicting none. Where our DFT code holds a lanthanide's 4f shell in the core, it uses pslibrary's PAW files with an added f projector. That projector was set by agreement with VASP, so a repeat in VASP isn't wholly independent.", "caveats": ["The learned potential treated Tb as Y. DFT has Tb with its 4f shell in the core, so the edges leave out any 4f levels.", "By our own rule, a cell is partly crystallised if its cations' strongest Bragg peak is over half a perfect crystal's. Glassy ones have 0.15 to 0.4 of it, and some lie between.", "The hybrid's gaps of these glasses can miss those of real films by about 2 eV either way. Silica's is 9.9 eV against a measured 8.9 (Afanas'ev and Stesmans, 2000), and MgO's barriers on GaN are 2.3 eV for holes and 0.1 for electrons, against a measured 1.2 and 2.8 (Supardan and colleagues, 2019)."], "quench_ps": 13.8, "partly_crystallised": false, "density_g_cm3": 7.371, "optical_permittivity_zz": 4.018, "gap_ev": {"r2scan": 3.902, "hse06": 4.905, "dielectric_dependent_pbe0": 5.629, "dielectric_dependent_pbe0_with_vibrations": 5.441}, "cations": {"La": {"anions_around": 6.833, "median_bond_angstrom": 2.47}, "Tb": {"anions_around": 6.214, "median_bond_angstrom": 2.295}}, "largest_force_left_ev_angstrom": 0.042, "structure_from_learned_potential": {"lattice_angstrom": [[11.73, 0.0, 0.0], [0.0, 11.73, 0.0], [0.0, 0.0, 11.73]], "sites_fractional": [["O", 0.7145, 0.7537, 0.0371], ["La", 0.4493, 0.1652, 0.3696], ["Tb", 0.1176, 0.7758, 0.9136], ["La", 0.756, 0.4833, 0.6881], ["O", 0.6935, 0.6665, 0.5322], ["O", 0.1583, 0.8718, 0.6966], ["O", 0.9259, 0.4901, 0.0504], ["La", 0.7865, 0.4011, 0.1564], ["La", 0.8968, 0.8497, 0.107], ["Tb", 0.2678, 0.7247, 0.6379], ["O", 0.9185, 0.4396, 0.5759], ["O", 0.7929, 0.238, 0.6571], ["Tb", 0.071, 0.7071, 0.3962], ["Tb", 0.2502, 0.261, 0.1155], ["O", 0.867, 0.3988, 0.8328], ["O", 0.4052, 0.2671, 0.006], ["O", 0.2755, 0.145, 0.2614], ["O", 0.1755, 0.3339, 0.5258], ["Tb", 0.404, 0.7696, 0.3866], ["O", 0.1715, 0.5976, 0.5356], ["Tb", 0.548, 0.9097, 0.1857], ["La", 0.2809, 0.4741, 0.4228], ["O", 0.5543, 0.0913, 0.2357], ["O", 0.4569, 0.3649, 0.4352], ["O", 0.437, 0.5474, 0.9786], ["Tb", 0.9146, 0.0456, 0.3387], ["O", 0.1326, 0.3824, 0.7664], ["Tb", 0.8389, 0.3393, 0.4262], ["O", 0.0621, 0.2798, 0.0763], ["Tb", 0.8152, 0.6133, 0.9374], ["O", 0.6477, 0.8857, 0.6455], ["O", 0.1633, 0.6393, 0.7824], ["Tb", 0.486, 0.9953, 0.6718], ["O", 0.9599, 0.7188, 0.9759], ["O", 0.1994, 0.8018, 0.0798], ["O", 0.6768, 0.4036, 0.5208], ["O", 0.5623, 0.1129, 0.5386], ["Tb", 0.5486, 0.3863, 0.9649], ["O", 0.8855, 0.6317, 0.7548], ["O", 0.9781, 0.183, 0.8446], ["O", 0.5924, 0.7705, 0.3095], ["Tb", 0.7719, 0.2248, 0.8548], ["Tb", 0.547, 0.7261, 0.6386], ["O", 0.6716, 0.5164, 0.0325], ["Tb", 0.0289, 0.3862, 0.9259], ["O", 0.3836, 0.3728, 0.7033], ["La", 0.301, 0.6384, 0.1245], ["O", 0.1664, 0.596, 0.2773], ["O", 0.3787, 0.1206, 0.759], ["La", 0.2978, 0.4956, 0.833], ["O", 0.1871, 0.4791, 0.0226], ["O", 0.6831, 0.5227, 0.2783], ["Tb", 0.5944, 0.6366, 0.1591], ["O", 0.5836, 0.0059, 0.0254], ["O", 0.0451, 0.9426, 0.9285], ["O", 0.3775, 0.9115, 0.2682], ["O", 0.4913, 0.8935, 0.8362], ["O", 0.4035, 0.8595, 0.5717], ["O", 0.9578, 0.1967, 0.4547], ["Tb", 0.1485, 0.2073, 0.3959], ["O", 0.195, 0.3557, 0.2764], ["O", 0.6448, 0.0954, 0.7785], ["O", 0.8594, 0.9387, 0.7293], ["O", 0.114, 0.1099, 0.6375], ["O", 0.9273, 0.4311, 0.2992], ["Tb", 0.7088, 0.1149, 0.1367], ["Tb", 0.8213, 0.7716, 0.6469], ["Tb", 0.0177, 0.1046, 0.0169], ["Tb", 0.0673, 0.4649, 0.1876], ["O", 0.2229, 0.8033, 0.4422], ["La", 0.7487, 0.0554, 0.5919], ["Tb", 0.7697, 0.7845, 0.3732], ["O", 0.6278, 0.3619, 0.8011], ["La", 0.41, 0.0711, 0.9461], ["O", 0.2232, 0.0848, 0.0441], ["La", 0.9898, 0.2727, 0.655], ["O", 0.0079, 0.0088, 0.1774], ["O", 0.799, 0.2088, 0.2769], ["La", 0.5471, 0.2894, 0.6342], ["Tb", 0.2097, 0.9711, 0.5328], ["O", 0.7623, 0.9439, 0.2343], ["Tb", 0.029, 0.9982, 0.7581], ["O", 0.429, 0.5986, 0.2773], ["O", 0.1078, 0.0158, 0.3823], ["O", 0.8228, 0.0636, 0.989], ["O", 0.6614, 0.6812, 0.7927], ["O", 0.9548, 0.7037, 0.5398], ["O", 0.6886, 0.271, 0.0271], ["Tb", 0.2601, 0.2384, 0.6656], ["O", 0.4032, 0.6652, 0.759], ["O", 0.3063, 0.1295, 0.51], ["O", 0.8377, 0.9255, 0.4695], ["Tb", 0.033, 0.5681, 0.6542], ["Tb", 0.2078, 0.9729, 0.2047], ["La", 0.6957, 0.9323, 0.8777], ["O", 0.435, 0.6286, 0.5155], ["Tb", 0.5699, 0.5228, 0.4221], ["O", 0.9265, 0.7553, 0.2795], ["O", 0.4694, 0.761, 0.0838], ["Tb", 0.5101, 0.7144, 0.9065]]}, "structure_after_r2scan": {"lattice_angstrom": [[11.742, 0.849, 0.04], [0.849, 11.65, 0.019], [0.04, 0.019, 11.716]], "sites_fractional": [["O", 0.632, 0.7419, 0.0558], ["La", 0.45, 0.17, 0.3698], ["Tb", 0.0474, 0.6969, 0.9016], ["La", 0.75, 0.4618, 0.7094], ["O", 0.6781, 0.6259, 0.5755], ["O", 0.1369, 0.8529, 0.5898], ["O", 0.9288, 0.5253, 0.0459], ["La", 0.8373, 0.361, 0.1262], ["La", 0.9301, 0.8525, 0.118], ["Tb", 0.2717, 0.7114, 0.6487], ["O", 0.9065, 0.4274, 0.5755], ["O", 0.7889, 0.2215, 0.6764], ["Tb", 0.0719, 0.7556, 0.4297], ["Tb", 0.2337, 0.296, 0.0904], ["O", 0.8427, 0.3657, 0.8724], ["O", 0.4002, 0.3005, 0.9931], ["O", 0.2759, 0.1892, 0.2531], ["O", 0.1657, 0.3557, 0.5042], ["Tb", 0.4207, 0.7867, 0.3995], ["O", 0.1753, 0.6154, 0.5317], ["Tb", 0.5579, 0.9103, 0.1896], ["La", 0.2869, 0.4884, 0.4106], ["O", 0.5573, 0.0992, 0.2254], ["O", 0.4619, 0.3705, 0.445], ["O", 0.4416, 0.583, 0.0388], ["Tb", 0.9489, 0.0639, 0.3317], ["O", 0.1028, 0.3605, 0.7425], ["Tb", 0.8241, 0.3662, 0.4183], ["O", 0.04, 0.2671, 0.0435], ["Tb", 0.7745, 0.6203, 0.9596], ["O", 0.6573, 0.8713, 0.6186], ["O", 0.1662, 0.6164, 0.7671], ["Tb", 0.4859, 0.0089, 0.651], ["O", 0.8668, 0.7713, 0.9557], ["O", 0.0954, 0.6975, 0.0804], ["O", 0.672, 0.3888, 0.5459], ["O", 0.5845, 0.1142, 0.534], ["Tb", 0.5559, 0.3943, 0.9876], ["O", 0.9239, 0.5891, 0.7832], ["O", 0.976, 0.1213, 0.8241], ["O", 0.6035, 0.758, 0.3173], ["Tb", 0.7883, 0.1848, 0.8648], ["Tb", 0.5386, 0.7327, 0.6711], ["O", 0.6847, 0.4961, 0.0592], ["Tb", 0.0177, 0.4059, 0.9085], ["O", 0.3526, 0.3938, 0.6851], ["La", 0.2771, 0.6929, 0.1642], ["O", 0.164, 0.6322, 0.304], ["O", 0.4025, 0.1546, 0.7574], ["La", 0.3215, 0.4913, 0.8518], ["O", 0.1767, 0.4605, 0.9816], ["O", 0.6916, 0.4838, 0.305], ["Tb", 0.5858, 0.6097, 0.187], ["O", 0.5975, 0.9994, 0.0239], ["O", 0.0891, 0.8792, 0.8959], ["O", 0.4147, 0.9648, 0.3259], ["O", 0.4973, 0.8981, 0.8214], ["O", 0.3903, 0.8669, 0.5809], ["O", 0.9441, 0.2061, 0.4552], ["Tb", 0.1118, 0.2773, 0.3518], ["O", 0.1881, 0.4104, 0.2431], ["O", 0.655, 0.0813, 0.7812], ["O", 0.8715, 0.8983, 0.7198], ["O", 0.1408, 0.0915, 0.6473], ["O", 0.9548, 0.4047, 0.2884], ["Tb", 0.7165, 0.1027, 0.1387], ["Tb", 0.8154, 0.7307, 0.6664], ["Tb", 0.057, 0.0768, 0.9951], ["Tb", 0.0387, 0.5508, 0.2006], ["O", 0.2379, 0.839, 0.3473], ["La", 0.7633, 0.039, 0.5922], ["Tb", 0.786, 0.7912, 0.3749], ["O", 0.5829, 0.3988, 0.8077], ["La", 0.4304, 0.0949, 0.94], ["O", 0.2445, 0.097, 0.0324], ["La", 0.9807, 0.2394, 0.6501], ["O", 0.0524, 0.991, 0.1674], ["O", 0.8213, 0.2012, 0.2524], ["La", 0.5373, 0.2912, 0.6459], ["Tb", 0.2306, 0.99, 0.5067], ["O", 0.7599, 0.9186, 0.2289], ["Tb", 0.0419, 0.9535, 0.7348], ["O", 0.4273, 0.6125, 0.2997], ["O", 0.1308, 0.0777, 0.3655], ["O", 0.8499, 0.0364, 0.0024], ["O", 0.6735, 0.6857, 0.8083], ["O", 0.9319, 0.6837, 0.5286], ["O", 0.6919, 0.2552, 0.0269], ["Tb", 0.2557, 0.2484, 0.6557], ["O", 0.4011, 0.6746, 0.7938], ["O", 0.3475, 0.1195, 0.5346], ["O", 0.8921, 0.9275, 0.4386], ["Tb", 0.0525, 0.524, 0.6289], ["Tb", 0.2501, 0.0057, 0.2187], ["La", 0.7048, 0.9091, 0.8779], ["O", 0.4277, 0.6416, 0.5402], ["Tb", 0.5691, 0.5222, 0.4512], ["O", 0.9307, 0.7156, 0.2779], ["O", 0.3888, 0.8476, 0.1059], ["Tb", 0.4731, 0.7543, 0.9477]]}, "run_times": ["r²SCAN and HSE06 on the channel's crystal in our DFT code (4 atoms): 11 s on 16 vCPUs (Intel Xeon).", "melt, quench and vibrations of the glass with PET-MAD, 6 runs (100 atoms): 1,572 to 2,591 s each on 4 vCPUs (AMD EPYC).", "r²SCAN relaxation of the glass in our DFT code, 6 runs (100 atoms): 212 to 774 s each on 16 vCPUs (AMD EPYC, Intel Xeon).", "levels of the glass in our DFT code, once with HSE06 and twice with dielectric-dependent PBE0, 6 runs (100 atoms): 297 to 565 s each on 16 vCPUs (AMD EPYC, Intel Xeon).", "melt and quench of the insulator on the channel with PET-MAD, 10 runs (277 atoms): 703 to 4,373 s each on 16 vCPUs (AMD EPYC, Intel Xeon).", "r²SCAN relaxation of the stack in our DFT code, 10 runs (367 atoms): 585 to 1,460 s each on 16 vCPUs (AMD EPYC, Intel Xeon)."]}